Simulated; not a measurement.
{"formula": "Mg4AlSn", "space_group": "P4/mmm", "property": "orbital make-up of the electronic states", "method": {"name": "r²SCAN, with Löwdin's projections of the states", "program": "our DFT code", "known_error": "In our tests on 61 crystals, our DFT code and VASP agreed within 0.05 eV on a centre and 1 point on a share nine times in ten, but another choice of orbitals often changes a share by 10 to 60% of itself, and typically moves a centre by 0.1 eV, or by 0.3 for an early metal's d and 0.7 for a metal's p."}, "notes": ["Our DFT code projects the states on free atoms' orbitals, made orthogonal by Löwdin's method, and our own script averages over energy, so counts and shares are approximate.", "A shell's centre is the mean energy of the middle 80% of its filled states, over all its element's atoms, and its marks are the means around their 10% and 90% points. Its count includes its share of the bonds, so a formally empty shell has one too.", "Energies are from the Fermi level, and states are counted down to −17 eV. A shell may have gaps between its marks, so its centre is a mean and needn't be a level. Weight in a distant band can pull a mark far out, and the centre too.", "Densities of states are of both spins, and are converged to about 5%, except beside narrow peaks and in dips. Those at the Fermi level are averaged over about 0.1 eV, so beside a steep edge they take in its tail.", "The rest of the states lies in shells that aren't named, such as most elements' outer s, or in no orbital, as between the atoms. Most metals' empty p shells aren't projected on, so their neighbours' counts and shares take in part of that weight.", "These states are calculated without spin–orbit coupling, which would split Sn 5p."], "values": {"filled_shells": {"Al 3p": {"electrons_per_atom": 3.8, "centre_eV": -1.7, "lower_mark_eV": -3.7, "upper_mark_eV": -0.3}, "Sn 5s": {"electrons_per_atom": 1.7, "centre_eV": -7.55, "lower_mark_eV": -8.4, "upper_mark_eV": -3.8}, "Sn 5p": {"electrons_per_atom": 4.5, "centre_eV": -2.15, "lower_mark_eV": -3.8, "upper_mark_eV": -0.6}}, "states_at_the_fermi_level_per_eV_per_atom": 0.33, "mean_states_per_eV_per_atom_in_ranges_from_the_fermi_level": {"−1.5 to 0 eV": 0.48, "−0.3 to 0 eV": 0.36, "0 to 0.3 eV": 0.31, "0 to 1.5 eV": 0.2}, "shares_at_the_fermi_level_percent": {"Al 3p": 58, "Sn 5p": 26, "Sn 5s": 1, "the rest": 15}, "states_at_the_fermi_level_per_eV_per_atom_of_its_element": {"Al 3p": 1.16, "Sn 5s": 0.012, "Sn 5p": 0.52}}, "structure": {"cell": {"a": 4.707, "c": 6.785}, "sites": [["Mg", "4i", 0, 0.5, 0.2433], ["Al", "1a", 0, 0, 0], ["Sn", "1d", 0.5, 0.5, 0.5]], "relaxed_in": "r²SCAN", "starting_structure": "a calculated one from the Alexandria database"}, "ground_state": {"method": "r²SCAN", "program": "our DFT code", "energy_above_hull_meV_per_atom": 89, "magnetic_order": "none"}, "notes_on_the_results": {"notes": ["Within 1.5 eV of the Fermi level the density of states, per eV and atom and averaged over about 0.1 eV, is highest (0.59) at −1.10 eV. Within 1.5 eV of the Fermi level it is lowest (0.11) at +0.85 eV."]}, "run_times": {"this_property": ["Our DFT code, r²SCAN single point with density of states (6 atoms, 384 k-points, 1,960-point k-mesh for the density of states): 51 s on 4 vCPUs (Intel Xeon)."]}}